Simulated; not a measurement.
{"title": "On bare bixbyite Y₂O₃(111), one Y atom takes 1 OCH₃", "sort": "removal by an acid", "process": "A model of a step in thermal atomic layer etching. Materials and reagents are varied systematically, so this pair needn't be a known or workable etch.", "surface": "bare bixbyite Y₂O₃(111). The reacting atom is one of the top Y atoms, chosen for its low coordination. It starts with 5 O as neighbours.", "notation": "Each energy is that of its equation's right side less the left, so it's negative where energy is released. What isn't in square brackets is a gas.", "series": [{"series": "On oxides, a metal atom takes 1 OCH₃", "what_changes": "the surface", "here": "bare bixbyite Y₂O₃(111)"}, {"series": "On the (111) face of a bixbyite oxide, a metal atom takes 1 OCH₃", "what_changes": "the compound", "here": "Y₂O₃"}, {"series": "On bare bixbyite Y₂O₃(111), one Y atom takes 1 of an anionic ligand", "what_changes": "the ligand", "here": "OCH₃"}, {"series": "On bare bixbyite Y₂O₃(111), one Y atom takes one OCH₃ after another", "what_changes": "their number", "here": 1}], "method": {"slab": "The slab was cut from the bulk crystal, with 3 trilayers, of which the lowest is held. Its back is bare and relaxed. For this record DFT relaxed all but the 40 held atoms of the slab's 120 (Y₄₈O₇₂), in a periodic cell of 14.97 by 14.97 Å at 120° (1.94 nm²) that is 27.5 Å high.", "dft": "Plane-wave PAW DFT in our DFT code, with a cutoff of 570 eV (around which the plane waves fade out), the Γ point alone, Gaussian smearing of 0.02 eV and a dipole correction. Each gas is one molecule in a box, at the same cutoff. Structures were converged on r²SCAN+rVV10's own forces, to 0.03 eV/Å unless a doubt says otherwise, by our optimiser, in which a learned potential only chooses the next point. Each energy is then a single point with a search for lower electronic states, magnetic ones included. The values in HSE06-D3(BJ), rev-vdW-DF2, RPBE and ωB97M-V are such single points on r²SCAN+rVV10's structures, and not those methods' own minima or saddles. RPBE has no dispersion term, so can put a state that dispersion binds, as it does a large adsorbed molecule, far too high.", "search": "Each changed surface was searched with the potential PET-MAD-S 1.6, learned from r²SCAN without spin, with D3(BJ) added, in 432 relaxations from random starts, short hot dynamics, ligands placed anew, hops of anions and hops of protons. Only forms in which every ligand is whole and bonded to the reacting atom, and no other metal atom has moved by over 1.6 Å, were counted. Those counts include a deeper search, from new starts and with more moves of anions, for the surface with 1 OCH₃ on its Y atom and 1 H on its O atoms. Molecules' shapes and spins were searched with the learned potential OrbMol-v2. DFT relaxed the lowest one or few of each, and its own lowest is given. A lower form may exist."}, "known_errors": ["This sort missed our check against whether acetylacetone etches oxide powders continuously, a little or not at all, which tests only an order. Over 9 cases, the energy of an atom's whole removal from one flat face in r²SCAN+rVV10 put 7 of 20 like pairs (35%) in the measured order, where the mark was 75% and chance gives 50%. So these energies alone don't tell which oxides an acid etches. No other acid was tested. Split afterwards, 4 of 6 pairs of one valence were right, but only 3 of the other 14. The likely reason is that these energies lack the entropy of the gas that is used up, and so favour a metal that takes more ligands.", "A search with twice the effort and another seed led DFT to a form of one of the changed surfaces over 0.1 eV lower in 11 of 46 repeated cases (by up to 1.33 eV). Those repeats were made without any deeper search. On halides, slabs with 1.5 to 2.1 times the atoms changed 12 cases' energies by 0.076 eV on average (2.1% of their mean size), and by at most 0.22. VASP, on the same structures and where it found the same total moments, changed 26 cases' energies by 0.035 eV on average (1.3% of their mean size), and by at most 0.18. A finer k-mesh changed 24 cases' energies by 0.007 eV on average (0.2% of their mean size), and by at most 0.08.", "With two or more ligands on the atom, one search alone can miss a far lower form. ", "Molecules and crystals passed our check of the changes between like cases, against measured or tabulated enthalpies, which include the vibrations that these energies lack. r²SCAN+rVV10's mean errors, with their shares of the enthalpies' mean size, were 0.17 eV (5%) for 19 sublimations of halides, 0.10 eV (9%) for 13 gaseous dimers and adducts, 0.31 eV (33%) for 9 gas reactions that each exchange two to four F for Cl (half of it from InF₃ alone) and 0.33 eV (35%) for 4 reactions that form gaseous acetylacetonates. In the first two groups its values mostly lie above the enthalpies. On r²SCAN+rVV10's structures the four shares were 4, 8, 50 and 52% in HSE06-D3(BJ); 11, 10, 39 and 46% in rev-vdW-DF2; 43, 42, 41 and 53% in RPBE; 4, 5, 35 and 24% in ωB97M-V.", "Energies are electronic ones, extrapolated to no smearing, with no zero-point, thermal or entropy terms and no spin–orbit coupling. They hold for this slab and coverage, and the slab's size wasn't varied for this case.", "These are differences between minima. No barrier was calculated, nor any decomposition of the ligands, and each gas is the one written molecule, though some would condense or form larger ones."], "values": [{"quantity": "energy to take up the last ligand from its acid", "definition": "[the starting surface] + CH₃OH → [the surface with 1 OCH₃ on its Y atom and 1 H on its O atoms]", "eV": {"r²SCAN+rVV10": -2.29, "HSE06-D3(BJ)": -2.21, "rev-vdW-DF2": -2.11, "RPBE": -1.56, "ωB97M-V": -2.39}, "agreement": "The 4 methods with dispersion agree on the sign, and span 0.28 eV, or 12% of r²SCAN+rVV10's value. RPBE, without dispersion, has the same sign as r²SCAN+rVV10."}], "notes": ["In the search for the surface with 1 OCH₃ on its Y atom and 1 H on its O atoms, the learned potential met a form 0.15 eV below its own lowest, in which a ligand was no longer bonded to the reacting atom, and which DFT didn't calculate. That form was passed over, so the state may be metastable.", "With 1 OCH₃, 1 of the surface's own O has changed site. That state's energy includes this, on which the methods can differ much."], "states": {"about": "All of these are r²SCAN+rVV10's, unless a key names another method. An atom's number is its place in the cell, and a bonded neighbour is any atom within about 1.3 times the sum of the covalent radii. A slab's gap and edges are those of the whole thin slab at its k-points, surface states and underside included, so they aren't the material's own. The dipole is the whole cell's, and is positive where its positive end is on top. Numbers differ from state to state. Positions are those of the reacting atom, its ligands and their bonded neighbours, or of the atoms around a vacancy, with the vacuum along +z.", "each": [{"state": "the starting surface", "formula": "Y₄₈O₇₂", "bonded_neighbours_Å": {"Y106": "O115 2.18, O80 2.20, O111 2.24, O109 2.24, O88 2.40"}, "bonds_that_tie_it_to_the_surface_Å": {"Y106": [2.18, 2.2, 2.24, 2.24, 2.4]}, "bader_charges_e": {"Y106": 2.19}, "gap_eV": {"r²SCAN+rVV10": 3.51, "HSE06-D3(BJ)": 4.38}, "band_edges_from_the_vacuum_eV": {"r²SCAN+rVV10": {"highest_filled": -5.7, "lowest_empty": -2.19}, "HSE06-D3(BJ)": {"highest_filled": -6.37, "lowest_empty": -1.99}}, "dipole_e_Å": 0.0, "positions_Å": "O80 9.28 3.36 11.06; O88 9.46 0.75 12.39; Y106 9.36 3.00 13.22; O109 7.29 2.23 13.59; O111 9.39 5.20 13.59; O115 11.37 2.33 13.72"}, {"state": "the surface with 1 OCH₃ on its Y atom and 1 H on its O atoms", "formula": "Y₄₈CH₄O₇₃", "other_starts_relaxed_by_dft_lie_higher_by_eV": [0.35, 1.63, 1.66, 1.68, 1.73], "bonded_neighbours_Å": {"Y106": "O109 2.15, O80 2.17, O111 2.23, O88 2.29, O122 2.37", "H121": "O115 0.96"}, "bonds_that_tie_it_to_the_surface_Å": {"Y106": [2.15, 2.17, 2.23, 2.29]}, "ligands'_bonds_to_metal_atoms_Å": ["OCH₃: O122–Y98 2.48, O122–Y103 2.47, O122–Y106 2.37"], "rise_from_its_starting_place_Å": -0.05, "bader_charges_e": {"Y106": 2.19, "O122": -1.31, "sum over the ligands": -0.81}, "gap_eV": {"r²SCAN+rVV10": 3.51, "HSE06-D3(BJ)": 4.38}, "band_edges_from_the_vacuum_eV": {"r²SCAN+rVV10": {"highest_filled": -5.47, "lowest_empty": -1.96}, "HSE06-D3(BJ)": {"highest_filled": -6.13, "lowest_empty": -1.75}}, "dipole_e_Å": 0.24, "positions_Å": "O80 9.26 3.41 11.04; O88 9.58 0.91 12.33; Y98 13.41 3.10 12.94; Y103 11.42 0.00 13.30; Y106 9.27 3.01 13.18; O109 7.32 2.20 13.59; O111 9.39 5.20 13.61; O115 9.49 -1.05 14.38; H121 9.46 -1.19 15.33; O122 11.34 2.34 14.09; C123 11.55 2.72 15.46; H124 12.54 2.41 15.80; H125 11.47 3.80 15.57; H126 10.81 2.24 16.11"}, {"state": "CH₃OH", "formula": "CH₄O", "bonded_neighbours_Å": {"H1": "O2 0.96"}, "bader_charges_e": {"H1": 0.56, "O2": -1.11}}]}, "run_times": ["r²SCAN+rVV10 relaxation in our DFT code, with the learned potential PET-MAD choosing the steps, 7 runs (120 to 126 atoms): 64 to 290 s each on 16 vCPUs (AMD EPYC, Intel Xeon).", "r²SCAN+rVV10 single point in our DFT code, with a search for lower electronic states, 7 runs (120 to 126 atoms): 159 to 592 s each on 16 vCPUs (AMD EPYC, Intel Xeon, Intel Xeon 6975P-C).", "search for low forms with the learned potential PET-MAD and D3(BJ), 4 runs (122 to 126 atoms): 1,667 to 3,117 s each on 16 vCPUs (AMD EPYC, Intel Xeon).", "search for low forms with the learned potential PET-MAD and D3(BJ) (120 atoms): 2,345 s on 32 vCPUs (AMD EPYC).", "rev-vdW-DF2 single point in our DFT code, with a search for lower electronic states, 2 runs (120 to 126 atoms): 75 to 117 s each on 16 vCPUs (AMD EPYC, Intel Xeon).", "RPBE single point in our DFT code, with a search for lower electronic states, 2 runs (120 to 126 atoms): 60 to 64 s each on 16 vCPUs (AMD EPYC).", "HSE06-D3(BJ) single point in our DFT code, with a search for lower electronic states (120 atoms): 18 s on one H200.", "ωB97M-V single point in our DFT code, with a search for lower electronic states (120 atoms): 44 s on one H200.", "HSE06-D3(BJ) single point in our DFT code, with a search for lower electronic states (126 atoms): 26 s on one H100.", "ωB97M-V single point in our DFT code, with a search for lower electronic states (126 atoms): 59 s on one H100.", "search for a molecule's low forms with the learned potential OrbMol-v2 (6 atoms): 9 s on 8 vCPUs (Intel Xeon).", "r²SCAN+rVV10 relaxation of a molecule in our DFT code, with the learned potential OrbMol-v2 choosing the steps (6 atoms): 14 s on 16 vCPUs (AMD EPYC).", "r²SCAN+rVV10 single point of a molecule in our DFT code, with a search for lower electronic states (6 atoms): 38 s on 8 vCPUs (AMD EPYC).", "rev-vdW-DF2 single point of a molecule in our DFT code, with a search for lower electronic states (6 atoms): 20 s on 8 vCPUs (AMD EPYC).", "RPBE single point of a molecule in our DFT code, with a search for lower electronic states (6 atoms): 15 s on 8 vCPUs (AMD EPYC).", "HSE06-D3(BJ) single point of a molecule in our DFT code, with a search for lower electronic states (6 atoms): 24 s on 8 vCPUs (AMD EPYC).", "ωB97M-V single point of a molecule in our DFT code, with a search for lower electronic states (6 atoms): 80 s on 8 vCPUs (AMD EPYC)."]}